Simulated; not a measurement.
{"material": "A free film of tetragonal (P4₂/nmc) ZrO2 with (100) faces, 8 layers of cations thick, at its crystal's own lattice, with 3 × (H2O taken up) on each face of the cell", "series": ["A free film of tetragonal (P4₂/nmc) ZrO2 with (100) faces, 8 layers of cations thick, at its crystal's own lattice, with both faces ended alike. What changes is the ending.", "A free film of a compound in the phase tetragonal (P4₂/nmc) with (100) faces, 8 layers of cations thick, at its crystal's own lattice, with 3 × (H2O taken up) on each face of the cell. What changes is the compound.", "A free film of ZrO2 with faces that come from the fluorite cube's {110}, 8 layers of cations thick, at its crystal's own lattice, with 3 × (H2O taken up) on each face of the cell. What changes is the phase and its face.", "A free film of tetragonal (P4₂/nmc) ZrO2 with (100) faces, 8 layers of cations thick, at its crystal's own lattice, with n × (H2O taken up) on each face of the cell. What changes is the number n."], "method": "Plane-wave PAW DFT in VASP 6.6.1, with static nuclei and a 600 eV cutoff, on a neutral periodic film of Zr16O38H12 with 14 Å of vacuum and a dipole correction. It was cut from the crystal's r²SCAN+rVV10 structure (indexed on a cell of 3.595, 3.595 and 5.204 Å at 90.0°, 90.0° and 90.0°), with a face of 5.204 × 7.189 Å at 90.0°. Energies are on a 2×1 k-mesh that is shifted off Γ. Levels are on a 2×2 one with Γ, which can miss a band's edge, and so are HSE06's energies, as differences from r²SCAN+rVV10's. One-shot HSE06 is HSE06's energy and levels on r²SCAN+rVV10's orbitals, without self-consistency. There is no vibrational energy, substrate or electrode. The learned potential PET-MAD, with an electrostatic term of ours, relaxed 633 arrangements of a face on 1 cut of the crystal, with the inside held, and then 48 whole films. It also relaxed 6 starts made from the forms that like films take at another thickness or strain, in a smaller cell or in a like compound. With steps from PET-MAD, r²SCAN+rVV10 relaxed 5 structures, and this is the lowest that keeps the phase. The others ended +0.03, +0.13, +0.13 and -0.13 eV from it. No larger cell was searched, and no other phase unless this film or a like one fell into it. Every atom was free, with no symmetry. The other functionals' values are single points on that structure and on its crystal's. By our own marks, a film keeps its phase if at most a twentieth of its middle layers' bonds break, as few are new, and as vectors they lie within 0.3 Å of the crystal's on average, and keep 40% of the differences between their lengths. A bond that moves by over 1.2 Å counts as broken.", "known_errors": ["r²SCAN+rVV10's adsorption energies of water, with no vibrations, against 10 heats measured on oxides' powders: 39% off on average (our mark is 25%), and 10 are too large in size; the changes between them are 59% off (mark 50%), and 26 of 33 go the right way. This missed our marks.", "r²SCAN+rVV10's adsorption energies of water and ammonia, with no vibrations, against 6 from thermal desorption off single faces of TiO2 and MgO: 24% off on average (our mark is 25%), and 5 are too large in size; the changes between them are 40% off (mark 50%), and 6 of 6 go the right way. This met our marks.", "r²SCAN+rVV10's surface energies with water, against 7 measured on powders: 62% off on average (our mark is 25%), and 0 are too large in size; the changes between them are 92% off (mark 50%), and 13 of 17 go the right way. This missed our marks.", "The crystals' ionisation energies in HSE06, one-shot or self-consistent, against 9 from photoemission on oxides and GaN: 7% off on average (our mark is 10%), and 3 are too large in size; the changes between them are 71% off (mark 50%), and 24 of 27 go the right way. This missed our marks.", "A search with twice the effort, from another seed, found a lower form, by over 0.02 J/m², in 3 of 34 films with an ending or moved ions that keep their phase. The largest gain was 0.09 J/m², or 8% of their mean surface energy.", "The records give the forms so found, but a film with no such start may have missed as much.", "With hydrogen on the faces, the levels depend on which of several nearly tied arrangements is lowest. In 33 of our first 94 watered films with several forms, those within 0.1 eV of each other differed by over 0.5 eV in the vacuum's step, and by up to 1.9 eV, or 30% of an ionisation energy.", "In PBEsol, Quantum ESPRESSO's energies for each area differ from VASP's by 1.1% on average, in 82 of our bare films.", "On average over the 319 of our bare ZrO2 films that had both, one-shot HSE06 differs from self-consistent HSE06 by 0.2% in the energy for each area, +0.05 eV (+0.6%) in the ionisation energy and +0.12 eV (+2.4%) in the gap."], "doubts": ["Some of these results are doubtful; see the notes after them."], "thickness_at_the_crystal's_density_nm": 1.44, "r²SCAN+rVV10_phase": "Of the 96 bonds that its middle has as cut, it has broken 2, and it has made 0 new. As vectors they lie 0.17 Å from the crystal's, and have 92% of the differences between their lengths. The coordination there is 6.6. So it keeps its phase. It is only metastable, as another film that was found lies 0.13 eV a cell (8 meV per cation) lower in r²SCAN+rVV10, at the same lattice. Of the 96 bonds that that one's middle has as cut, it has broken 4, and it has made 0 new. As vectors they lie 0.45 Å from the crystal's, and have -13% of the differences between their lengths. The coordination there is 6.3. So it has left its phase, as it was cut. Of the compound's crystals that we calculated, each turned and strained to fit, the nearest to its middle is tetragonal (P4₂/nmc), with the atoms a root-mean-square 0.13 Å off, and the next is cubic P-43m (the rhombohedral R3m phase before any strain), at 0.22 Å. So it may be the same phase turned or shifted.", "energies": {"about": "The film's energy over that of its crystal and the gases, for the area of its two faces, so it's their mean. The cell takes up 6 H2O, as free molecules at 0 K.", "surface_energy_J_per_m2": {"r²SCAN+rVV10": -0.115, "r²SCAN": -0.19, "PBEsol": -0.261, "LDA": -0.464, "one-shot HSE06": -0.131}, "the_compound's_usual_phase": "monoclinic (P2₁/c)", "the_film's_energy_over_that_phase's_crystal_and_the_gases_meV_per_cation": {"r²SCAN+rVV10": 27.4, "r²SCAN": 24.2, "PBEsol": 2.6, "LDA": -80.6, "one-shot HSE06": 58.5}, "its_own_crystal's_part_of_that_meV_per_cation": {"r²SCAN+rVV10": 60.9, "r²SCAN": 79.8, "PBEsol": 78.7, "LDA": 54.7, "one-shot HSE06": 96.6}, "coverage": "8.02 × (H2O taken up) per nm²", "energy_of_the_change_from_the_bare_film_eV": {"for": "each (H2O taken up)", "r²SCAN+rVV10": -1.321, "r²SCAN": -1.169, "PBEsol": -1.132, "LDA": -1.498, "one-shot HSE06": -1.008, "methods_agree_on_the_sign": "yes"}}, "r²SCAN+rVV10_stress": {"about": "The film's stress beyond its crystal's, as the mean of its two faces. It's positive where a face would shrink, and x is along the cell's first axis.", "surface_stress_N_per_m": {"xx": -0.52, "yy": 3.08, "xy": -0.51}}, "levels_eV": {"the_top's_vacuum_over_the_bottom's": {"r²SCAN+rVV10": -0.01, "r²SCAN": -0.01, "PBEsol": -0.01, "LDA": -0.01}, "about_the_edges": "Against the vacuum beside each face. The film's own edges are its last filled and first empty levels, wherever in the film they lie. The crystal's edges are those of the bulk, placed by the mean potential at the middle layers' cations, so they leave out surface states and confinement.", "the_film's_own_edges": {"r²SCAN+rVV10": {"top": {"ionisation_energy": 6.52, "electron_affinity": 1.96}, "bottom": {"ionisation_energy": 6.53, "electron_affinity": 1.97}, "gap": 4.56}, "one-shot HSE06": {"top": {"ionisation_energy": 7.26, "electron_affinity": 1.48}, "bottom": {"ionisation_energy": 7.27, "electron_affinity": 1.48}, "gap": 5.78}}, "the_crystal's_edges": {"r²SCAN+rVV10": {"top": {"ionisation_energy": 6.59, "electron_affinity": 2.01}, "bottom": {"ionisation_energy": 6.59, "electron_affinity": 2.01}, "gap": 4.58}, "one-shot HSE06": {"top": {"ionisation_energy": 7.31, "electron_affinity": 1.52}, "bottom": {"ionisation_energy": 7.31, "electron_affinity": 1.53}, "gap": 5.79}}}, "r²SCAN+rVV10_structure": {"about": "Coordinations are Hoppe's effective ones, with their weighted bond lengths. An anion's charge is Bader's, with its hydrogens'. A face's anions are those down to 1.2 Å under its outer layer of cations.", "space_group_within_0.05_A": "P-1", "its_cut_leaves_two_like_faces": true, "the_crystal": {"coordination": 6.7, "bond_A": 2.156, "bader_charge_e": 2.69, "anions": ["8 O on 4 cations at 2.23 Å, -1.34 e"]}, "layers_of_cations_from_the_top": {"coordination": [6.2, 7.0, 6.6, 6.7, 6.7, 6.6, 7.0, 6.3], "bond_A": [2.125, 2.17, 2.154, 2.158, 2.158, 2.154, 2.17, 2.125], "bader_charge_e": [2.67, 2.69, 2.68, 2.69, 2.69, 2.68, 2.69, 2.66]}, "spacings_between_them_A": [1.518, 2.001, 1.684, 1.899, 1.685, 2.001, 1.517], "their_changes_from_the_crystal's_percent": [-15.5, 11.3, -6.3, 5.6, -6.3, 11.3, -15.6], "each_face's_anions_and_any_foreign_ones_inside": {"top": ["3 O on 3 cations at 2.12 Å, -1.32 e", "1 OH on 1 cation at 2.07 Å, -0.70 e", "1 OH on 2 cations at 2.25 Å, -0.71 e", "1 OH2 on 0 cations, -0.00 e", "1 OH2 on 1 cation at 2.29 Å, +0.01 e"], "bottom": ["3 O on 3 cations at 2.12 Å, -1.32 e", "1 OH on 1 cation at 2.07 Å, -0.70 e", "1 OH on 2 cations at 2.25 Å, -0.71 e", "1 OH2 on 0 cations, -0.00 e", "1 OH2 on 1 cation at 2.29 Å, +0.01 e"]}, "cell_A": [[5.204, 0.0, 0.0], [0.0, 7.189, 0.0], [0.0, 0.0, 31.9]], "fractional_positions": {"H": "0.0072 0.2648 0.7798; 0.7106 0.7114 0.7773; 0.2407 0.7727 0.7717; 0.0653 0.9542 0.7627; 0.5413 0.5867 0.7493; 0.6262 0.9617 0.7261; 0.8721 0.2866 0.2737; 0.9598 0.6626 0.2506; 0.4342 0.2945 0.2372; 0.2589 0.4762 0.2282; 0.7898 0.5384 0.2226; 0.4941 0.9840 0.2202", "O": "0.5369 0.6650 0.7742; 0.0713 0.8139 0.7608; 0.0421 0.1840 0.7565; 0.2926 0.5071 0.7018; 0.7265 0.9500 0.7009; 0.8089 0.5056 0.6987; 0.2312 0.0055 0.6891; 0.8199 0.2321 0.6445; 0.3294 0.7348 0.6401; 0.3259 0.2700 0.6399; 0.8253 0.7562 0.6391; 0.2180 0.9993 0.5882; 0.7023 0.4887 0.5871; 0.7163 0.0056 0.5834; 0.1924 0.5010 0.5783; 0.3011 0.2426 0.5295; 0.8012 0.7437 0.5282; 0.7997 0.2548 0.5277; 0.3027 0.7560 0.5272; 0.1963 0.4928 0.4727; 0.6992 0.9940 0.4722; 0.6978 0.5050 0.4717; 0.1978 0.0063 0.4704; 0.3067 0.7478 0.4217; 0.7830 0.2430 0.4165; 0.7967 0.7601 0.4128; 0.2812 0.2495 0.4117; 0.6740 0.4924 0.3608; 0.1732 0.9785 0.3600; 0.1701 0.5139 0.3598; 0.6794 0.0167 0.3553; 0.2683 0.2429 0.3108; 0.6900 0.7430 0.3012; 0.7734 0.2999 0.2990; 0.2062 0.7414 0.2981; 0.4584 0.0648 0.2434; 0.4281 0.4348 0.2391; 0.9635 0.5848 0.2255", "Zr": "0.0697 0.2714 0.6949; 0.0598 0.7459 0.6907; 0.5639 0.5009 0.6489; 0.5189 0.0019 0.6416; 0.0090 0.2498 0.5836; 0.0143 0.7511 0.5814; 0.5011 0.4983 0.5308; 0.5069 0.9998 0.5287; 0.9919 0.2491 0.4713; 0.9980 0.7505 0.4691; 0.4848 0.4978 0.4185; 0.4900 0.9991 0.4163; 0.9805 0.2467 0.3583; 0.9351 0.7476 0.3510; 0.4393 0.5026 0.3092; 0.4293 0.9770 0.3050"}}, "notes_on_the_results": {"doubts": ["No barrier towards the lower film was calculated, so this one may only rest on a shoulder on the way there.", "Some of its molecules are on no cation, and can turn at little cost, so its levels and the vacuum's step are those of just one of many nearly tied arrangements.", "The bare film leaves this phase, so the energy of the change from it includes that, and is only rough. "]}, "run_times": ["a crystal's r²SCAN+rVV10 relaxation in VASP, with steps from PET-MAD, 10 runs (12 to 24 atoms): 274 to 1,537 s each on 16 vCPUs (AMD EPYC, Intel Xeon).", "a search of the faces with the learned potential PET-MAD, 5 runs (48 to 66 atoms): 190 to 847 s each on 16 vCPUs (AMD EPYC, Intel Xeon).", "a film's r²SCAN+rVV10 relaxation in VASP, with steps from PET-MAD, 14 runs (48 to 66 atoms): 285 to 2,186 s each on 16 vCPUs (AMD EPYC, Intel Xeon).", "relaxations with the learned potential PET-MAD, 4 runs (48 to 66 atoms): 51 to 116 s each on 8 vCPUs (AMD EPYC, Intel Xeon).", "a film's single points in VASP, in r²SCAN+rVV10, r²SCAN, PBEsol and the LDA, with Bader's charges by critic2, 2 runs (48 to 66 atoms): 654 to 753 s each on 16 vCPUs (AMD EPYC, Intel Xeon).", "a film's one-shot HSE06 single point in VASP, after one in r²SCAN+rVV10, 2 runs (48 to 66 atoms): 587 to 900 s each on 16 vCPUs (Intel Xeon).", "a crystal's single points in VASP, in r²SCAN+rVV10, r²SCAN, PBEsol and the LDA, with Bader's charges by critic2 (12 atoms): 193 s on 8 vCPUs (AMD EPYC).", "a crystal's one-shot HSE06 single point in VASP, after one in r²SCAN+rVV10, 3 runs (12 atoms): 183 to 250 s each on 8 vCPUs (AMD EPYC).", "a crystal's single points in VASP, in r²SCAN+rVV10, r²SCAN, PBEsol and the LDA, with Bader's charges by critic2, 2 runs (12 atoms): 155 to 179 s each on 16 vCPUs (AMD EPYC).", "a film's HSE06 single point in VASP, after one in r²SCAN+rVV10 (48 atoms): 3,158 s on 32 vCPUs (AMD EPYC).", "a crystal's HSE06 single point in VASP, after one in r²SCAN+rVV10 (12 atoms): 925 s on 32 vCPUs (AMD EPYC).", "a crystal's r²SCAN+rVV10 relaxation in VASP, with steps from PET-MAD, 2 runs (12 atoms): 330 to 446 s each on 8 vCPUs (Intel Xeon).", "a molecule's r²SCAN+rVV10 relaxation in VASP, and its single points in the other functionals (3 atoms): 457 s on 16 vCPUs (AMD EPYC)."]}